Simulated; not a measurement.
{"formula": "Na3MnTi2S6", "space_group": "P-1", "property": "magnetic ground state among collinear orders", "method": {"name": "r²SCAN", "program": "dft", "known_error": "On insulators without a U in our tests, it told rightly whether a magnet has a net moment or is an antiferromagnet in 124 of 135, missed measured ordered moments by 0.4 μB on average, and gave an order to 9 of 22 that really have none. Its competing phases and elements may have used any of our builds. Put on one zero, their energies agreed within 0.13 meV per atom in nine of ten, but about one magnetic run in fifty ended in another state."}, "notes": ["The moments are spins alone, and a site's is that within a sphere whose radius is about 0.4 of its atom's shortest bond."], "caution": "Some of these results are doubtful; see the notes after them.", "structure": {"cell": {"a": 6.281, "b": 6.283, "c": 6.872, "alpha": 81.47, "beta": 72.14, "gamma": 60.44}, "sites": [["Na", "1a", 0, 0, 0], ["Na", "2i", 0.3467, 0.3224, 0.9976], ["Mn", "1f", 0.5, 0, 0.5], ["Ti", "2i", 0.1559, 0.6538, 0.4996], ["S", "2i", 0.0814, 0.345, 0.7214], ["S", "2i", 0.2237, 0.0031, 0.2943], ["S", "2i", 0.4335, 0.6557, 0.706]], "relaxed_in": "r²SCAN", "starting_structure": "a calculated one from the Alexandria database"}, "values": {"magnetic_order": "antiferromagnetic", "kind_of_order_is_decided_in_this_method": true, "net_moment_μB_per_formula_unit": 0.0, "site_moments_μB": {"Mn": [4.27, -4.27], "Ti": [0.43, -0.43]}, "list_of_orders_from_another_structure_or_filling": [{"order": "the ground state's order (spins opposed in half of the Ti–Ti pairs at 3.58 Å, none of the Mn–Ti pairs at 3.59 Å, half of the Ti–Ti pairs at 6.82 Å, none of the Mn–Mn pairs at 6.85 Å and none of the Ti–Ti pairs at 6.85 Å)", "energy_meV_per_magnetic_atom": -8.9}, {"order": "spins opposed in half of the Ti–Ti pairs at 3.58 Å, none of the Mn–Ti pairs at 3.59 Å, half of the Ti–Ti pairs at 6.82 Å, all of the Mn–Mn pairs at 6.85 Å and all of the Ti–Ti pairs at 6.85 Å", "energy_meV_per_magnetic_atom": -8.8}, {"order": "Mn opposed to Ti (spins opposed in none of the Ti–Ti pairs at 3.58 Å, all of the Mn–Ti pairs at 3.59 Å, none of the Ti–Ti pairs at 6.82 Å, none of the Mn–Mn pairs at 6.85 Å and none of the Ti–Ti pairs at 6.85 Å)", "energy_meV_per_magnetic_atom": -3.6}, {"order": "parallel spins", "energy_meV_per_magnetic_atom": 0}, {"order": "spins opposed in all of the Ti–Ti pairs at 3.58 Å, none of the Mn–Ti pairs at 3.59 Å, none of the Ti–Ti pairs at 6.82 Å, all of the Mn–Mn pairs at 6.85 Å and all of the Ti–Ti pairs at 6.85 Å", "energy_meV_per_magnetic_atom": 13.9}]}, "ground_state": {"method": "r²SCAN", "program": "dft", "energy_above_hull_meV_per_atom": 0}, "notes_on_the_results": {"notes": ["By their coarse meshes of k-points, the list's energies can be several meV off.", "The runs in the list of orders had another structure, spin state or filling of the orbitals than the ground state, so their energies don't measure the coupling of its spins.", "The crystal's relaxation began in space group C2/m with 12 atoms in the primitive cell, and didn't keep that symmetry.", "Spins are parallel out to 3.58 Å, and opposed in all of the Mn–Ti pairs at 3.75 Å and in all of the Ti–Ti pairs at 3.77 Å. The spins form (110) layers 1.6 to 2.0 Å apart, three up and three down.", "This is the lowest state found from 12 collinear starts. The list's distances and energies, per Mn or Ti atom, are from rougher runs with fewer k-points, on the structure to which parallel spins first relaxed. With the two compared states relaxed and with the full k-points, this state lies 5.5 meV per Mn or Ti atom below parallel spins. The list leaves out further states, from −2.8 up. In the list, the states at −3.6, 0 and +13.9 are metals.", "Parallel spins gain 36 meV per Mn or Ti atom by a distortion that changes the crystal's symmetry, to which an opposed order led, and the comparison allows for that.", "Without a U, the gap in r²SCAN of a compound with moments on an open d shell can be several times too narrow."]}}